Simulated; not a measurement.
{"formula": "LaYO2(O2)", "space_group": "Cm", "property": "piezoelectric response", "method": {"name": "r²SCAN, from the Berry phases and stresses of strained cells, the Born charges and the vibrations at Γ, at 0 K", "program": "dft", "known_error": "In our tests of r²SCAN on three crystals like wurtzite, d₃₃ was 2 to 20% from the measured one, and a soft crystal's coefficients, or those whose electrons' and atoms' parts largely cancel, can be much further off."}, "notes": ["The coefficients are the independent ones of one domain, in Voigt's notation, with x along a and y in the plane of a and b. e is for a held strain, and d for a free crystal.", "The remaining notes are on the crystal's structure and ground state.", "The gap in r²SCAN is typically 20 to 30% too narrow, by our tests."], "structure": {"cell": {"a": 6.66, "b": 3.981, "c": 6.462, "beta": 98.01}, "sites": [["La", "2a", 0, 0, 0], ["Y", "2a", 0.398, 0, 0.4614], ["O", "2a", 0.0522, 0, 0.387], ["O", "2a", 0.3546, 0, 0.1062], ["O", "2a", 0.624, 0, 0.7869], ["O", "2a", 0.7826, 0, 0.6462]], "relaxed_in": "r²SCAN", "starting_structure": "a calculated one from the Alexandria database"}, "values": {"largest_longitudinal_e_C_per_m2": 0.37, "largest_longitudinal_d_pC_per_N": 4.2, "largest_shear_d_pC_per_N": 5.9, "size_of_hydrostatic_d_pC_per_N": 0.8, "largest_longitudinal_g_mV_m_per_N": 30.4, "largest_thickness_coupling_k2_percent": 0.5, "largest_shear_thickness_coupling_k2_percent": 0.9, "largest_clamped_film_e31f_C_per_m2": 0.42, "largest_harvesting_figure_GPa": 1.3, "e_C_per_m2": {"e11": -0.35, "e12": 0.15, "e13": -0.1, "e15": -0.11, "e24": -0.11, "e26": -0.06, "e31": 0.13, "e32": 0.11, "e33": -0.16, "e35": -0.14}, "d_pC_per_N": {"d11": -4.0, "d12": 3.2, "d13": -0.1, "d15": -2.5, "d24": -1.6, "d26": -0.6, "d31": 0.6, "d32": 1.0, "d33": -1.5, "d35": -1.4}, "elastic_constants_GPa": {"C11": 198, "C12": 128, "C13": 97.3, "C22": 212, "C23": 108, "C33": 202, "C44": 67.3, "C55": 79.4, "C66": 63.9, "C15": -14.3, "C25": 9.9, "C35": 21.4, "C46": 13.0}}, "ground_state": {"method": "r²SCAN", "program": "dft", "energy_above_hull_meV_per_atom": 28, "magnetic_order": "none"}, "notes_on_the_results": {"notes": ["The longitudinal e is largest in size along (x, y, z) = (0.93, 0.00, 0.38), at −0.37 C/m². Of that, −0.06 comes from the electrons with the atoms held, and −0.31 from the atoms' shifts, to which the vibration at 209 cm⁻¹ (80% O and 11% La, by kinetic energy) gives −0.44.", "A plate's most nearly longitudinal thickness vibration has a coupling k² of up to 0.5%, with the plate's normal along (x, y, z) = (0.96, 0.00, 0.28). Along it, the static permittivity with the cell held is 15.3, and the stiffness against stretching is 195 GPa. A shear thickness vibration's k² is up to 0.9%, with the normal along (x, y, z) = (0.80, 0.59, 0.00). Its motion is along (x, y, z) = (−0.61, 0.74, −0.28), with an e of 0.21 C/m² in size and a stiffness at zero field of 37.0 GPa. The static permittivity along that normal is 14.7.", "In a film that its substrate holds in the plane, the transverse coefficient e₃₁,f, which is the charge on its faces for a stretch in the plane, is up to 0.42 C/m² in size, with the film's normal along (x, y, z) = (0.96, 0.00, 0.28). With that normal, e₃₁,f is +0.42 C/m² for a stretch along (x, y, z) = (0.00, 1.00, 0.00), against +0.11 for one across that. Of the +0.42, +0.06 comes from the electrons with the atoms held, and +0.36 from the atoms' shifts, to which the vibration at 209 cm⁻¹ (80% O and 11% La, by kinetic energy) gives +0.63. The harvesting figure e₃₁,f²/ε is up to 1.3 GPa, with the normal along (x, y, z) = (0.96, 0.00, 0.28), where the film's relative permittivity is 15.4.", "In size, the largest longitudinal d is 4.2 pC/N, along (x, y, z) = (0.98, 0.00, 0.20). The largest voltage coefficient g of a plate with electrodes on its faces, which is d over the free crystal's permittivity, both along its normal, is 30.4 mV m/N, along (x, y, z) = (0.98, 0.00, 0.19). The largest shear coefficient of any cut is 5.9 pC/N in size, with the field along (x, y, z) = (0.81, 0.58, 0.00), and the shear in a plane that contains the field. The hydrostatic coefficient, which is the polarisation that an equal pressure on all sides gives, is 0.8 pC/N in size."]}, "run_times": {"this_property": ["r²SCAN DFPT Γ-point phonons, permittivity and Born charges with their ground state (6 atoms, 108 k-points, further k-points of its own for the field's response): 40 s on 4 vCPUs (Intel Xeon Platinum 8259CL).", "r²SCAN single point with Berry-phase polarisation, 9 runs (6 atoms, 196 k-points): 14 to 22 s each on 4 vCPUs (AMD EPYC), summing to 2.6 min.", "Together these used 13 vCPU-minutes."]}}